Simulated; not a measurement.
{"formula": "Ti2InC", "space_group": "P6_3/mmc", "property": "relaxed structure and ground state", "method": {"name": "r²SCAN+D4", "program": "dft", "in_general": "The crystal is relaxed with density functional theory in a plane-wave PAW code, using r²SCAN+D4, with spin. That is r²SCAN, a meta-GGA functional, with the D4 correction for dispersion forces. DFT starts from a learned potential's guess (PET-MAD or PET-OMat) where that lies near the starting structure, and from the starting structure too where the guess goes far. A few collinear magnetic orders are tried wherever a moment survives, and the relaxation keeps the starting symmetry unless such an order lowers it. All this is at 0 K, for perfectly ordered crystals, without zero-point energy, spin–orbit coupling or a Hubbard U. D4 adds an attraction between pairs of atoms, whose strength goes by their elements, their numbers of neighbours and their estimated charges, and a term for triples. For many elements the pairs' strength can change abruptly with the number of neighbours, which put steps of up to 40 meV per atom in the energies of their measured crystals as we scaled the cells. Such steps turned up with Be, Na, Mg, K, Ca, Cr, Mn, Fe, Co, Ni, Rb, Sr, Tc, Ru, Pd, In, Sn, Cs, Ba, Eu, Re, Os, Tl and Pb, though seldom with some of them. Smaller ones, of up to about 7 meV per atom, also turned up with some of the other elements, most often Mo and W."}, "notes": ["The dispersion term of r²SCAN+D4 can change abruptly with an atom's number of neighbours. As we scaled measured crystals' cells, this put steps of up to 8 meV per atom in the energies of some with In. We didn't check this crystal or its elements' references for such a step. One could make its cell and energy wrong."], "values": {"volume_Å3_per_atom": 14.9, "density_g_per_cm3": 6.2, "formation_energy_eV_per_atom": -0.812, "band_gap_eV": 0.0, "magnetic_order": "none"}, "structure": {"cell": {"a": 3.125, "c": 14.098}, "sites": [["Ti", "4f", "1/3", "2/3", 0.5787], ["In", "2c", "1/3", "2/3", 0.25], ["C", "2a", 0, 0, 0]], "relaxed_in": "r²SCAN+D4", "starting_structure": "a calculated one from the Materials Project", "before_relaxation": {"space_group": "P6_3/mmc", "cell": {"a": 3.136, "c": 14.131}, "sites": [["Ti", "4f", "1/3", "2/3", 0.5788], ["In", "2c", "1/3", "2/3", 0.25], ["C", "2a", 0, 0, 0]]}}, "notes_on_the_results": {"notes": ["Relaxed Ti₂InC: space group P6_3/mmc, 8 atoms in the primitive cell, 14.90 Å³ per atom, 6.20 g/cm³", "Neighbours: Ti has 3 C at 2.12 Å, 9 Ti (3 at 2.86 and 6 at 3.12 Å) and 3 In at 3.01 Å. In has 6 Ti at 3.01 Å and 6 In at 3.12 Å [anticuboctahedron]. C has 6 Ti at 2.12 Å [CTi₆ octahedron, angles 85 to 95°].", "Formation energy: −0.812 eV per atom, from ω-Ti (space group P6/mmm; r²SCAN+D4 puts this form 18 meV per atom lower than hcp Ti), fcc In (space group Fm-3m, not its usual form) and graphite (space group P6_3/mmc).", "Magnetism: no moments. No lower state came from starting with parallel spins.", "Band gap (r²SCAN+D4): none, so it is a metal. Its electrons could fill whole bands, but these overlap the next by at least 1.85 eV. The density of states at the Fermi level, averaged over about 0.1 eV, is 0.28 per eV per atom."]}, "run_times": {"this_calculation": ["r²SCAN+D4 single point, 5 runs (8 atoms): from 6 s (128 k-points, spin-polarised) to 9 s (363 k-points, spin-polarised, light settings) on 4 vCPUs, summing to 35 s.", "r²SCAN+D4 relaxation (8 atoms, 432 k-points, 6 steps): 9 s on 4 vCPUs (AMD EPYC).", "r²SCAN+D4 single point with band energies (8 atoms, 507 k-points, bands at 164 k-points): 11 s on 4 vCPUs (AMD EPYC).", "Together these used 3.7 vCPU-minutes."]}}